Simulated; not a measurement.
{"formula": "Nb3Pt", "space_group": "Pm-3n", "property": "electric field gradients and quadrupole couplings", "method": {"name": "r²SCAN", "program": "dft", "known_error": "In our tests on 74 crystals, 83 quadrupole couplings of various elements lay typically 10% from the measured ones, and within 25% four times in five, though small ones can be far off."}, "notes": ["The gradients are for atoms at rest. Vzz is the tensor's principal value of largest size. A coupling is the size of eQVzz/h, for the isotope's tabulated quadrupole moment Q (Stone, IAEA, INDC(NDS)-0833, 2021).", "Spin–orbit coupling is left out, which can move the gradients at and beside Pt. In our tests it moved some heavy elements' by next to nothing, and Bi's in Bi₂Se₃ by over half."], "structure": {"cell": {"a": 5.171}, "sites": [["Nb", "6c", 0.25, 0, 0.5], ["Pt", "2a", 0, 0, 0]], "relaxed_in": "r²SCAN", "starting_structure": "a measured one from the Crystallography Open Database"}, "values": {"sites": {"Nb": {"Vzz_1e21_V_per_m2": 7.77, "asymmetry": 0.0, "Vzz_axis": "along ⟨100⟩ (towards a neighbouring Nb)", "isotope": "93Nb", "quadrupole_coupling_size_MHz": 60.2, "highest_NQR_line_MHz": 10.0}, "Pt": {"Vzz_1e21_V_per_m2": 0.0}}}, "ground_state": {"method": "r²SCAN", "program": "dft", "energy_above_hull_meV_per_atom": 0, "magnetic_order": "none"}, "notes_on_the_results": {"notes": ["By Löwdin's projections, Nb's d orbitals hold 4.32 electrons, and dxy + dx²−y² − (dxz + dyz)/2 − dz² is −0.37, with z along the axis of Vzz. These counts move charge from anions to cations, so they compare only between sites with like neighbours, and to about 0.03 electron. A positive imbalance makes Vzz more positive, but uneven p orbitals, which aren't counted, often outweigh it."]}, "run_times": {"this_property": ["r²SCAN single point with electric field gradients, 2 runs (8 atoms): 6 s (1,372 k-points) and 9 s (2,916 k-points) on 4 vCPUs (AMD EPYC).", "r²SCAN single point (8 atoms, 686 k-points): 5 s on 4 vCPUs (AMD EPYC).", "Together these used 80 vCPU-seconds."]}}